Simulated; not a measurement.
{"formula": "Rb3Bi2ScS6", "space_group": "C2/m", "property": "refractive index and optical absorption", "method": {"name": "r²SCAN with spin–orbit coupling, by independent particles, with the shift that would give HSE06's gap without the coupling, and without excitons, local fields or phonons", "program": "dft", "known_error": "In our tests it missed 15 measured gaps of compounds of Tl, Pb or Bi by 0.4 eV on average, mostly too low, and eight refractive indices were 4% too high."}, "notes": ["Each transition is smeared by 0.1 eV, which limits how well an onset is placed.", "The remaining notes are on the crystal's structure and ground state.", "Without spin–orbit coupling, the gap in r²SCAN+rVV10 of a compound of Pb, Bi or Po can be far wider than the real one, as it is in PbTe and Bi₂Te₃.", "With spin–orbit coupling a gap in r²SCAN+rVV10 is usually too narrow, so it needn't be nearer the real one than the gap without."], "caution": "Some of these results are doubtful; see the notes after them.", "values": {"refractive_index_at_long_wavelengths": 2.67, "electronic_permittivity": 7.15, "refractive_index_at_589_nm": 3.16, "refractive_index_at_589_nm_by_polarisation": {"perpendicular to the ab plane": 2.71, "along a": 3.36, "along b": 3.36}, "birefringence_at_long_wavelengths": 0.332, "birefringence_at_589_nm": 0.649, "abbe_number": null, "onset_of_direct_absorption_at_1_per_μm_eV": 2.31, "onset_above_band_gap_eV": 0.29, "onset_of_direct_absorption_at_10_per_μm_eV": 2.44, "direct_absorption_at_589_nm_per_μm": 0.14, "efficiency_of_an_ideal_solar_cell_0.5_μm_thick_by_direct_absorption_percent": 15.4}, "structure": {"cell": {"a": 7.015, "b": 12.144, "c": 7.932, "beta": 107.16}, "sites": [["Rb", "2a", 0, 0, 0], ["Rb", "4g", 0, 0.3275, 0], ["Bi", "4h", 0, 0.1661, 0.5], ["Sc", "2d", 0, 0.5, 0.5], ["S", "4i", 0.253, 0, 0.6967], ["S", "8j", 0.2211, 0.3436, 0.6942]], "relaxed_in": "r²SCAN+rVV10", "starting_structure": "a calculated one from the Alexandria database"}, "ground_state": {"method": "r²SCAN+rVV10", "program": "dft", "energy_above_hull_meV_per_atom": 4, "magnetic_order": "none"}, "notes_on_the_results": {"notes": ["Every transition is moved up by 0.33 eV, which without the coupling would make the least direct gap 2.58 eV, as in HSE06. The coupling narrows r²SCAN's least direct gap by 0.54 eV, to 1.71 eV, which the shift makes 2.03 eV. It narrows r²SCAN's band gap by 0.54 eV, and the same change turns the 2.56 eV in HSE06 into 2.02 eV.", "The polarisations' onsets lie close together: their spread, from where one reaches 1 per μm to where all do, is 0.07 eV.", "Up to 9 eV, the mean ε₂, smoothed by 0.1 eV, has peaks of 6.4 at 2.6 eV, 9.7 at 3.5 eV and 11 at 5.8 eV.", "Light of 589 nm lies above the direct gap, so the index there is the real part of a complex one, which we haven't tested and which can change fast with the wavelength. The mean index rises by 0.6290 from 656 to 486 nm, for an Abbe number of 3.4, which doesn't count, since the crystal absorbs at or near those wavelengths.", "Sunlight (AM1.5G) offers 14.2 mA/cm² above the band gap of 2.02 eV, of which a film 500 nm thick on a mirror, with no reflection at its front, absorbs 9.8. With only the radiative loss of a perfect absorber with that gap, a film's efficiency would be 15.4%.", "Without the coupling, by the same functional and shift, absorption would reach 1 per μm at 3.01 eV, which is 0.45 eV above its band gap of 2.56 eV; the index at 589 nm would be 2.85; a film's efficiency would be 4.0%."]}, "run_times": {"this_property": ["r²SCAN single point, 2 runs (12 atoms): 12 s (30 k-points) and 25 s (135 k-points) on 4 vCPUs (Intel Xeon).", "r²SCAN single point with band energies (12 atoms, 30 k-points, bands at 77 k-points): 12 s on 16 vCPUs (Intel Xeon).", "r²SCAN single point with band energies, 2 runs (12 atoms, 30 k-points): 13 s (bands at 10 k-points) and 23 s (bands at 46 k-points) on 4 vCPUs (Intel Xeon).", "HSE06 single point with band energies (12 atoms, 30 k-points, bands at 6 k-points): 42 s on 16 vCPUs (Intel Xeon).", "r²SCAN+SOC single point with band energies (12 atoms, 30 k-points, with a search for the band edges over many further k-points): 17 s on 16 vCPUs (Intel Xeon).", "r²SCAN+SOC single point with independent-particle optics (12 atoms, 36 k-points, 972-point k-mesh for the optics, 232 bands): 9.0 min on 16 vCPUs (Intel Xeon).", "r²SCAN single point with independent-particle optics (12 atoms, 36 k-points, 972-point k-mesh for the optics, 116 bands): 53 s on 16 vCPUs (Intel Xeon).", "r²SCAN single point with independent-particle optics (12 atoms, 63 k-points, 116 bands, k·p interpolation between the k-points): 46 s on 4 vCPUs (AMD EPYC).", "Together these used 3.1 vCPU-hours."]}}